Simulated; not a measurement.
{"formula": "La6Bi5Se", "space_group": "C2/m", "property": "orbital make-up of the electronic states", "method": {"name": "r²SCAN+rVV10, with Löwdin's projections of the states", "program": "our DFT code", "known_error": "In our tests on 61 crystals, our DFT code and VASP agreed within 0.05 eV on a centre and 1 point on a share nine times in ten, but another choice of orbitals often changes a share by 10 to 60% of itself, and typically moves a centre by 0.1 eV, or by 0.3 for an early metal's d and 0.7 for a metal's p."}, "notes": ["Our DFT code projects the states on free atoms' orbitals, made orthogonal by Löwdin's method, and our own script averages over energy, so counts and shares are approximate.", "A shell's centre is the mean energy of the middle 80% of its filled states, over all its element's atoms, and its marks are the means around their 10% and 90% points. Its count includes its share of the bonds, so a formally empty shell has one too.", "Energies are from the Fermi level, and states are counted down to −12 eV, or −17 for La 5d, Bi 6s, Bi 6p and Se 4p. A shell may have gaps between its marks, so its centre is a mean and needn't be a level. Weight in a distant band can pull a mark far out, and the centre too.", "Densities of states are of both spins, and are converged to about 5%, except beside narrow peaks and in dips. Those at the Fermi level are averaged over about 0.1 eV, so beside a steep edge they take in its tail.", "The rest of the states lies in shells that aren't named, such as most elements' outer s, or in no orbital, as between the atoms. Most metals' empty p shells aren't projected on, so their neighbours' counts and shares take in part of that weight.", "The d shell of La is wide enough to take in part of the neighbours' states, so its weight in the filled states and at the Fermi level can be too high.", "The f shell of La is empty in the free atom, so its count is mixed in from other states, and its weight in the filled states and at the Fermi level depends much on the projection.", "These states are calculated without spin–orbit coupling, which would split Bi 6p and Se 4p."], "values": {"filled_shells": {"La 5d": {"electrons_per_atom": 2.0, "centre_eV": null, "lower_mark_eV": null, "upper_mark_eV": -1.0}, "La 4f": {"electrons_per_atom": 0.2, "centre_eV": -1.72, "lower_mark_eV": -4.2, "upper_mark_eV": -0.7}, "Bi 6s": {"electrons_per_atom": 1.6, "centre_eV": -10.69, "lower_mark_eV": -11.0, "upper_mark_eV": -10.5}, "Bi 6p": {"electrons_per_atom": 3.7, "centre_eV": -2.19, "lower_mark_eV": -3.2, "upper_mark_eV": -1.3}, "Se 4p": {"electrons_per_atom": 4.6, "centre_eV": -4.03, "lower_mark_eV": -4.3, "upper_mark_eV": -2.9}}, "states_at_the_fermi_level_per_eV_per_atom": 0.24, "mean_states_per_eV_per_atom_in_ranges_from_the_fermi_level": {"−1.5 to 0 eV": 0.29, "−0.3 to 0 eV": 0.19, "0 to 0.3 eV": 0.32, "0 to 1.5 eV": 0.95}, "shares_at_the_fermi_level_percent": {"La 5d": 74, "Bi 6p": 11, "La 4f": 10, "Se 4p": 1, "the rest": 4}, "states_at_the_fermi_level_per_eV_per_atom_of_its_element": {"La 5d": 0.36, "La 4f": 0.05, "Bi 6s": 0.001, "Bi 6p": 0.063, "Se 4p": 0.028}}, "structure": {"cell": {"a": 8.015, "b": 13.862, "c": 8.012, "beta": 109.46}, "sites": [["La", "4i", 0.2562, 0, 0.7485], ["La", "8j", 0.245, 0.3368, 0.7457], ["Bi", "2a", 0, 0, 0], ["Bi", "4g", 0, 0.3305, 0], ["Bi", "4h", 0, 0.1662, 0.5], ["Se", "2d", 0, 0.5, 0.5]], "relaxed_in": "r²SCAN+rVV10", "starting_structure": "a calculated one from the Alexandria database"}, "ground_state": {"method": "r²SCAN+rVV10", "program": "our DFT code", "energy_above_hull_meV_per_atom": 5, "magnetic_order": "none"}, "notes_on_the_results": {"notes": ["Part of La 5d lies far down, among the s bands, which pull its lower mark down to −7.7 eV, and can pull its centre too, which comes out at −2.48 eV, so neither is given as a value.", "Within 1.5 eV of the Fermi level the density of states, per eV and atom and averaged over about 0.1 eV, is highest (4.72) at the upper end of that range. Within 1.5 eV of the Fermi level it is lowest (0.049) at −0.65 eV."]}, "run_times": {"this_property": ["Our DFT code, r²SCAN+rVV10 single point with density of states (12 atoms, 180 k-points, 900-point k-mesh for the density of states): 90 s on 16 vCPUs (AMD EPYC)."]}}